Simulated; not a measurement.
{"material": "amorphous Ta₉₄Ga₆ oxide", "family": "optical oxide films and glasses", "design": {"base": "Ta", "second": "Ga", "second_percent": 6, "third": null, "third_percent": 0, "fourth": null, "fourth_percent": 0}, "nominal_atomic_percent": {"Ga": 1.74, "O": 70.93, "Ta": 27.33}, "method": "One cell of this glass, which learned potentials quenched from the melt and DFT then relaxed. One cell's values scatter about the glass's. Springs kept the hot anions from pairing. So fast a quench leaves more disorder than a real glass has, and the composition may really crystallise or unmix. VASP then calculated the cells in r²SCAN+rVV10 at one k-point, without spin. A cell counts as relaxed if no force is over 0.15 eV/Å. A learned potential proposes how the ions follow a strain or a field, and directions in which it slides are pinned. That can leave one cell's modulus a fifth too high. The moduli are Voigt's averages, an upper bound. Neighbours are counted within 1.32 times the cation's usual distance to its three nearest anions, and their means are over the cations. The mean bond length averages each kind of bond's median. The formation energy is from the elements' crystals and molecules, whose runs had their own cutoff and k-meshes, with no correction. The electrons' responses are plain r²SCAN's. The spectrum is of independent electrons on a finer mesh, with the empty bands raised by HSE06's shift. Tauc's line is fitted where α is 30,000 to 200,000 per cm, and no gap is given where it ends well below the cells' lowest transitions. The index is at 633 nm, from ε∞ in a finite field, with that spectrum's dispersion.", "check_against_measurements": {"summary": "Against measurements on dense films and bulk glasses of oxides and oxynitrides, this method's mean error, and its root-mean-square error in a change, were: density 1% low and 5% (45 cases); Young's modulus 18% low and 21% (29 cases); index 1% high and 3% (34 cases); dielectric constant κ 3% low and 37% (76 cases); Tauc gap 13% low and 23% (31 cases, and 1 with no value). Over amorphous materials of all sorts, they were 1% high and 2% for 50 bond lengths, and 1% high and 13% for 53 coordination numbers. No formation energy or thermal conductivity was compared.", "properties": {"density": {"bar": "met", "least_change_taken_as_resolved": "12%"}, "Young's modulus": {"bar": "missed, with an error in a change of 21% (23% among films), against a bar of 11% and 64% for predicting no change", "least_change_taken_as_resolved": "26%"}, "refractive index": {"bar": "missed, with an error in a change of 4.1% among films, against a bar of 3.5% and 19% for predicting no change", "least_change_taken_as_resolved": "7%"}, "dielectric constant κ": {"bar": "missed, with an error in a change of 37% (45% among films), against a bar of 15% and 90% for predicting no change", "least_change_taken_as_resolved": "57%"}, "Tauc gap": {"bar": "missed, with an error in a change of 23%, against a bar of 9% and 39% for predicting no change", "least_change_taken_as_resolved": "26%"}, "mean bond length": {"bar": "missed, with an error in a change of 2.7% among films, against a bar of 2% and 22% for predicting no change", "least_change_taken_as_resolved": "4%"}, "mean coordination number": {"bar": "missed, with an error in a change of 13% (15% among films), against a bar of 10% and 69% for predicting no change", "least_change_taken_as_resolved": "17%"}}}, "atoms_in_the_cell": {"Ga": 2, "O": 73, "Ta": 28}, "density_g_per_cm3": 6.66, "youngs_modulus_gpa": 74.964, "mean_coordination": 5.367, "mean_bond_length_angstrom": 1.93, "formation_energy_ev_per_atom": -2.947, "static_dielectric_constant": 14.571, "refractive_index": 1.995, "tauc_gap_ev": 4.794, "bulk_modulus_gpa": 57.688, "shear_modulus_gpa": 29.205, "electronic_dielectric_constant": 3.822, "hse06_gap_between_levels_at_gamma_ev": 4.739, "failures": [], "structure_from_the_learned_potential": {"cubic_cell_side_angstrom": 11.711, "positions_angstrom": {"Ga": [[4.453, 4.454, 6.863], [8.111, 6.159, 9.37]], "O": [[9.221, 2.878, 3.991], [8.862, 3.475, 0.315], [5.216, 7.511, 6.272], [4.488, 11.122, 3.81], [3.847, 2.551, 10.42], [3.4, 9.991, 1.836], [1.503, 9.339, 0.044], [0.627, 8.392, 6.029], [7.675, 4.389, 2.458], [2.863, 11.107, 6.428], [2.337, 1.012, 3.782], [3.935, 7.558, 2.595], [10.051, 9.189, 7.583], [7.589, 2.151, 6.178], [8.084, 1.285, 2.405], [1.221, 2.068, 10.07], [9.028, 7.322, 2.216], [1.339, 7.722, 2.235], [6.926, 9.683, 6.661], [6.124, 2.924, 3.906], [10.65, 10.18, 10.436], [10.94, 2.465, 1.62], [3.094, 4.078, 5.741], [7.619, 7.438, 8.163], [10.197, 1.702, 10.581], [11.026, 8.325, 3.904], [8.544, 8.109, 5.041], [9.517, 10.374, 5.443], [10.335, 6.78, 6.587], [7.495, 6.69, 10.999], [6.445, 2.845, 11.146], [9.078, 4.229, 7.186], [8.388, 10.127, 3.009], [6.405, 10.941, 1.558], [3.02, 11.627, 9.366], [3.782, 7.604, 11.48], [10.269, 11.51, 1.234], [11.661, 7.624, 9.484], [3.302, 8.945, 4.821], [10.959, 8.914, 1.396], [5.292, 7.527, 9.473], [1.892, 6.104, 10.429], [5.686, 5.455, 1.118], [0.409, 5.007, 8.585], [6.289, 8.777, 3.831], [6.102, 8.108, 1.121], [0.918, 0.284, 0.085], [4.826, 9.824, 8.153], [0.48, 6.262, 3.914], [1.506, 3.652, 3.478], [1.348, 10.024, 3.852], [0.169, 4.502, 6.007], [3.64, 5.637, 8.035], [2.098, 2.329, 0.885], [11.316, 6.583, 0.391], [4.614, 5.326, 10.518], [7.927, 0.499, 11.405], [7.905, 2.281, 8.92], [3.918, 0.105, 0.161], [2.76, 8.356, 8.659], [6.976, 4.696, 9.127], [10.414, 5.167, 2.405], [7.168, 0.066, 4.642], [8.355, 9.552, 0.574], [5.619, 5.978, 4.007], [6.213, 4.636, 6.401], [1.018, 10.243, 8.263], [4.47, 1.552, 2.257], [3.991, 4.002, 2.632], [2.713, 6.567, 4.843], [9.88, 5.671, 9.318], [5.22, 3.117, 8.115], [11.652, 4.072, 11.204]], "Ta": [[2.761, 8.411, 1.169], [5.741, 6.805, 11.526], [8.397, 11.441, 1.383], [0.006, 5.777, 10.379], [6.041, 8.322, 7.701], [2.673, 1.121, 10.814], [11.677, 2.204, 11.57], [10.238, 8.552, 5.663], [5.306, 3.658, 9.954], [2.998, 10.254, 8.126], [7.602, 1.897, 4.291], [1.622, 4.887, 4.857], [11.024, 7.055, 2.229], [11.292, 9.29, 8.897], [3.386, 6.772, 9.455], [8.292, 2.197, 10.744], [7.334, 3.529, 7.439], [4.691, 11.448, 1.86], [10.706, 5.185, 7.378], [4.745, 7.71, 4.272], [2.78, 11.017, 4.531], [1.414, 8.063, 4.404], [7.737, 9.99, 4.988], [9.467, 3.616, 2.192], [7.729, 8.609, 2.003], [2.813, 2.511, 2.582], [5.831, 4.584, 2.82], [11.548, 10.313, 0.371]]}}, "structure_relaxed_by_dft": {"cubic_cell_side_angstrom": 11.67, "positions_angstrom": {"Ga": [[4.444, 4.482, 6.865], [8.117, 6.173, 9.365]], "O": [[9.239, 2.824, 4.006], [8.853, 3.466, 0.318], [5.171, 7.488, 6.255], [4.586, 11.154, 3.815], [3.881, 2.515, 10.408], [3.238, 10.026, 2.077], [1.515, 9.348, 0.056], [0.613, 8.287, 6.076], [7.65, 4.276, 2.488], [2.865, 11.095, 6.305], [2.355, 0.948, 3.596], [3.966, 7.536, 2.547], [9.993, 9.115, 7.577], [7.54, 2.165, 6.149], [8.046, 1.319, 2.357], [1.199, 2.011, 9.969], [8.999, 7.256, 2.219], [1.351, 7.717, 2.228], [6.905, 9.669, 6.634], [6.021, 2.891, 3.931], [10.612, 10.13, 10.399], [10.929, 2.403, 1.604], [3.125, 4.064, 5.7], [7.596, 7.409, 8.121], [10.117, 1.725, 10.464], [10.977, 8.252, 3.918], [8.486, 8.05, 5.012], [9.496, 10.303, 5.432], [10.257, 6.693, 6.578], [7.486, 6.753, 10.979], [6.416, 2.891, 11.234], [9.095, 4.114, 7.255], [8.342, 10.093, 2.989], [6.35, 10.904, 1.519], [3.064, 11.653, 9.251], [3.783, 7.653, 11.433], [10.216, 11.479, 1.241], [0.024, 7.606, 9.442], [3.289, 8.923, 4.75], [10.923, 8.867, 1.413], [5.278, 7.513, 9.439], [1.917, 6.102, 10.477], [5.711, 5.473, 1.126], [0.471, 4.992, 8.57], [6.27, 8.715, 3.814], [6.051, 8.146, 1.116], [0.878, 0.292, 0.055], [4.806, 9.803, 8.105], [0.504, 6.22, 3.874], [1.484, 3.602, 3.444], [1.244, 9.973, 3.92], [0.219, 4.482, 5.988], [3.599, 5.665, 8.013], [2.072, 2.351, 0.801], [11.266, 6.548, 0.401], [4.6, 5.324, 10.501], [7.881, 0.478, 11.34], [7.674, 2.228, 8.925], [3.762, 11.635, 0.176], [2.738, 8.377, 8.635], [6.998, 4.688, 9.153], [10.393, 5.109, 2.409], [7.196, 0.084, 4.618], [8.33, 9.507, 0.573], [5.609, 5.918, 4.004], [6.222, 4.677, 6.415], [1.02, 10.264, 8.212], [4.49, 1.606, 2.119], [3.943, 4.026, 2.587], [2.743, 6.553, 4.8], [9.887, 5.671, 9.314], [5.194, 3.155, 8.101], [11.654, 4.045, 11.156]], "Ta": [[2.759, 8.437, 1.207], [5.714, 6.824, 11.487], [8.343, 11.394, 1.368], [0.044, 5.767, 10.354], [6.023, 8.311, 7.668], [2.668, 1.115, 10.744], [11.613, 2.177, 11.478], [10.174, 8.466, 5.678], [5.325, 3.666, 9.958], [2.987, 10.267, 8.029], [7.568, 1.916, 4.258], [1.648, 4.853, 4.814], [10.978, 7.001, 2.239], [11.277, 9.264, 8.856], [3.365, 6.805, 9.44], [8.218, 2.195, 10.717], [7.299, 3.512, 7.432], [4.645, 11.434, 1.868], [10.701, 5.115, 7.378], [4.725, 7.627, 4.258], [2.803, 10.923, 4.415], [1.383, 8.045, 4.421], [7.712, 9.952, 4.958], [9.463, 3.54, 2.193], [7.694, 8.552, 2.001], [2.784, 2.508, 2.498], [5.799, 4.527, 2.798], [11.494, 10.281, 0.384]]}}, "run_times": ["melt and quench on the learned potential PET-MAD-S 1.6 (with VASP's single points, to correct its pressure), 6 runs (97 to 103 atoms): 5,854 to 8,762 s each on 4 vCPUs (Intel Xeon).", "r²SCAN+rVV10 relaxation in VASP, 6 runs (97 to 103 atoms): 805 to 3,330 s each on 16 vCPUs (AMD EPYC, Intel Xeon).", "r²SCAN response to a field in VASP, 4 runs (97 to 103 atoms): 1,233 to 3,570 s each on 16 vCPUs (AMD EPYC, Intel Xeon).", "r²SCAN+rVV10 force constants in VASP, 4 runs (97 to 103 atoms): 964 to 1,588 s each on 16 vCPUs (AMD EPYC, Intel Xeon).", "r²SCAN+rVV10 elastic constants in VASP, 6 runs (97 to 103 atoms): 1,588 to 2,527 s each on 16 vCPUs (AMD EPYC, Intel Xeon).", "HSE06 levels in VASP, 4 runs (97 to 103 atoms): 245 to 421 s each on 16 vCPUs (AMD EPYC).", "r²SCAN optical spectrum in VASP, 4 runs (97 to 103 atoms): 574 to 1,198 s each on 16 vCPUs (AMD EPYC, Intel Xeon).", "r²SCAN response to a field in VASP (again, by damped steps, as the Born charges had missed their sum rule) (103 atoms): 4,244 s on 16 vCPUs (AMD EPYC)."]}